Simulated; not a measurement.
{"formula": "Ti5VC3", "space_group": "Cmmm", "property": "orbital make-up of the electronic states", "method": {"name": "r²SCAN, with Löwdin's projections of the states", "program": "our DFT code", "known_error": "In our tests on 61 crystals, our DFT code and VASP agreed within 0.05 eV on a centre and 1 point on a share nine times in ten, but another choice of orbitals often changes a share by 10 to 60% of itself, and typically moves a centre by 0.1 eV, or by 0.3 for an early metal's d and 0.7 for a metal's p."}, "notes": ["Our DFT code projects the states on free atoms' orbitals, made orthogonal by Löwdin's method, and our own script averages over energy, so counts and shares are approximate.", "A shell's centre is the mean energy of the middle 80% of its filled states, over all its element's atoms, and its marks are the means around their 10% and 90% points. Its count includes its share of the bonds, so a formally empty shell has one too.", "Energies are from the Fermi level, and states are counted down to −17 eV. A shell may have gaps between its marks, so its centre is a mean and needn't be a level. Weight in a distant band can pull a mark far out, and the centre too.", "Densities of states are of both spins, and are converged to about 5%, except beside narrow peaks and in dips. Those at the Fermi level are averaged over about 0.1 eV, so beside a steep edge they take in its tail.", "The rest of the states lies in shells that aren't named, such as most elements' outer s, or in no orbital, as between the atoms. Most metals' empty p shells aren't projected on, so their neighbours' counts and shares take in part of that weight."], "caution": "The crystal's structure or ground state is in some doubt; see the notes after the results.", "values": {"filled_shells": {"Ti 3d": {"electrons_per_atom": 2.8, "centre_eV": -1.9, "lower_mark_eV": -5.9, "upper_mark_eV": -0.3}, "V 3d": {"electrons_per_atom": 3.8, "centre_eV": -1.94, "lower_mark_eV": -5.3, "upper_mark_eV": -0.5}, "C 2p": {"electrons_per_atom": 3.4, "centre_eV": -3.52, "lower_mark_eV": -4.8, "upper_mark_eV": -2.2}}, "states_at_the_fermi_level_per_eV_per_atom": 0.56, "mean_states_per_eV_per_atom_in_ranges_from_the_fermi_level": {"−1.5 to 0 eV": 0.88, "−0.3 to 0 eV": 0.63, "0 to 0.3 eV": 0.51, "0 to 1.5 eV": 0.63}, "shares_at_the_fermi_level_percent": {"Ti 3d": 76, "V 3d": 16, "C 2p": 3, "the rest": 6}, "states_at_the_fermi_level_per_eV_per_atom_of_its_element": {"Ti 3d": 0.77, "V 3d": 0.79, "C 2p": 0.054}}, "structure": {"cell": {"a": 7.111, "b": 20.841, "c": 3.098}, "sites": [["Ti", "4g", 0.2973, 0, 0], ["Ti", "4j", 0, 0.0676, 0.5], ["Ti", "4j", 0, 0.2683, 0.5], ["Ti", "8p", 0.2023, 0.1649, 0], ["V", "4j", 0, 0.402, 0.5], ["C", "2a", 0, 0, 0], ["C", "2c", 0.5, 0, 0.5], ["C", "4i", 0, 0.3379, 0], ["C", "4j", 0, 0.168, 0.5]], "relaxed_in": "r²SCAN", "starting_structure": "a calculated one from the Alexandria database"}, "ground_state": {"method": "r²SCAN", "program": "our DFT code", "energy_above_hull_meV_per_atom": 56, "magnetic_order": "antiferromagnetic", "kind_of_order_is_decided_in_this_method": false}, "notes_on_the_results": {"notes": ["Within 1.5 eV of the Fermi level the density of states, per eV and atom and averaged over about 0.1 eV, is highest (1.38) at −1.15 eV. It stays above half of that from −1.33 to −0.43 eV. Within 1.5 eV of the Fermi level it is lowest (0.29) at the lower end of that range.", "The remaining notes are on the crystal's structure and ground state.", "The magnetic order is undecided, since the lowest states are too close to rank with confidence. Only some starts reach its moments, and DFT often gives such a metal moments that the real one lacks, so this one's may not be real."]}, "run_times": {"this_property": ["Our DFT code, r²SCAN single point with density of states (36 atoms, 196 k-points, 1,008-point k-mesh for the density of states, spin-polarised): 5.4 min on 16 vCPUs (AMD EPYC)."]}}